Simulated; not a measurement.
{"formula": "UIr3", "space_group": "Pm-3m", "property": "optical response and colour of a metal", "method": {"name": "r²SCAN", "program": "dft", "known_error": "In our tests on 21 metals, its reflectance near 633 nm missed the measured one by 4 percentage points in the median, but by 19 to 28 in copper, TiN and AuAl₂, and in an earlier test by 38 in VN."}, "notes": ["The spectrum is that of independent particles, without local fields or spin–orbit coupling. The free electrons' damping isn't calculated, but taken as 0.1 eV. The transitions between bands are smeared by 0.1 eV, and their lifetimes, which would smooth peaks and dips, are left out.", "A reflectance is a flat surface's at normal incidence, and the colour is that of its mirror reflection in daylight. They and ε are means over polarisations. The film is free-standing and has that mean ε, and the sunlight is AM1.5G. The sphere is far smaller than the wavelength, and a value for a range is a mean over photon energy. The dip is the lowest clear local minimum from 390 to 750 nm, and its place is only rough.", "These are the figures of the magnetic order that is given, and can change much with that order. The plasma energy and colour can be far off if the moments are false. Correlation, which makes the electrons of a narrow f band heavier, is left out, so the real plasma energies are probably lower. r²SCAN misplaces the f levels of uranium, so the transitions from or to them are unreliable.", "The lowest plasmon is taken as the first energy at which ε₁ rises through zero with an ε₂ under 2, or under 5 if that zero is sharp. The strongest peak of energy loss can lie far higher. Over 8 eV ε₁ often grazes zero, so the plasmon can be many eV wide, and another zero could have counted. Its energy hasn't been tested against measurement.", "The remaining notes are on the crystal's structure and ground state.", "A partly filled 5f shell has several states in r²SCAN, and a calculation can end in one that is up to 0.1 eV per atom above the lowest, with another gap and another ranking of the magnetic orders. In our tests, r²SCAN's volumes for metals with moments on uranium ran from 4% too small to 7% too large.", "DFT can miss strong correlation in the 5f bands of uranium, so the real states at the Fermi level may be quite different.", "r²SCAN can give a metal moments that are too large, or that the real one lacks, and can choose the wrong order."], "caution": "The crystal's structure or ground state is in some doubt; see the notes after the results.", "structure": {"cell": {"a": 4.029}, "sites": [["U", "1a", 0, 0, 0], ["Ir", "3c", 0, 0.5, 0.5]], "relaxed_in": "r²SCAN", "starting_structure": "a measured one from the Crystallography Open Database"}, "values": {"unscreened_plasma_energy_of_free_electrons_eV": 4.57, "lowest_plasmon_eV": 14.85, "interband_onset_eV": null, "reflectance_percent": {"450 nm": 50, "550 nm": 55, "633 nm": 50, "650 nm": 51}, "permittivity_at_633_nm": {"ε1": 8.4, "ε2": 21}, "dip_in_reflectance": {"wavelength_nm": 450, "reflectance_percent": 50}, "interband_ε2": {"0.5 eV": 38, "0.75 eV": 39, "1 eV": 50, "1.25 eV": 49, "1.5 eV": 36, "2 eV": 21, "3 eV": 22, "5 eV": 14}, "colour_CIELAB": {"L*": 79, "a*": -6, "b*": 3, "C*": 6}, "sunlight_absorbed_by_an_opaque_piece_percent": 41, "daylight_through_a_10_nm_film_percent": 16, "absorption_of_a_small_sphere_in_water_um2_per_um3": {"400 to 700 nm": 9.2, "700 to 1350 nm": 3.8}, "mean_interband_ε2_from_800_to_2500_nm": 44}, "ground_state": {"method": "r²SCAN", "program": "dft", "energy_above_hull_meV_per_atom": 0, "magnetic_order": "ferromagnetic", "kind_of_order_is_decided_in_this_method": false}, "notes_on_the_results": {"notes": ["The mean ε₁ first rises through zero at 0.73 eV, but with an ε₂ of 44 that is too damped to count as a plasmon. The lowest zero that is sharp, or has little loss, is the plasmon at 14.85 eV.", "Up to 8 eV, the mean ε₂ of the transitions between bands has local peaks of 59 at 1.1 eV, 30 at 2.3 eV, 37 at 3.7 eV and 17 at 6.0 eV. It is already over 1 at 0.3 eV, the lowest energy that is looked at, so no onset is given. A clear window, in which it stays under 1 just above the plasmon, is looked for only where the plasmon lies under 5 eV.", "Between 0.5 and 5 eV, a small sphere of it in water absorbs with its most prominent peak at 2.64 eV, where its cross-section for each volume is 12 μm² per μm³ and ε is 4.9 + 21i. By 5 eV that cross-section has risen further, to 38. The sphere's plasmon needs ε₁ near −3.5 and a small ε₂.", "The remaining notes are on the crystal's structure and ground state.", "The ground state's moments on uranium are the spins alone, without the orbital moments that spin–orbit coupling brings. The real moments on uranium, and their order, may be quite different, and in many such metals they vanish.", "The magnetic order is undecided, since the lowest states are too close to rank with confidence.", "Spin–orbit coupling takes the ground state's largest spin moment from 0.80 to 0.42 μB."]}, "run_times": {"this_property": ["r²SCAN single point with independent-particle optics (4 atoms, 3,456 k-points, 48 empty bands, spin-polarised): 4.5 min on 4 vCPUs (AMD EPYC)."]}}